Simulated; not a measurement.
{"formula": "La10S19", "space_group": "P4_2/n", "property": "surface energy and band edges", "of": {"face": "(0 0 1)", "termination": "2 S, with S at 0.09 Å beneath it as cut"}, "method": {"name": "r²SCAN on a slab, with HSE06 for the band edges that are marked so", "program": "dft", "known_error": "In our tests on ten faces, ionisation energies were on average 0.4 eV off in HSE06 and 0.8 in r²SCAN, and up to 1.1 and 1.7 too low (MgO), and seven faces' affinities 0.3 and 0.4 eV off on average, and up to 0.9 and 1.2; the surface energy is untested."}, "notes": ["The cut breaks 11.9 La–S (2.90 to 3.03 Å) bonds per nm², for the two new faces together.", "The slab is bare and stoichiometric. A learned potential (PET-OMat) chose its cut and starting positions, from which r²SCAN relaxed it, with its middle held. A reconstruction may have been missed."], "values": {"surface_energy_J_per_m2": 0.57, "ionisation_energy_eV": 5.59, "electron_affinity_eV": 4.61, "ionisation_energy_hse06_eV": 5.94, "electron_affinity_hse06_eV": 4.55, "gap_at_face_eV": 0.98, "tensile_surface_stress_averaged_over_directions_N_per_m": 2.4, "outer_atoms_move_out_from_slab_middle_A": {"S": 0.01}}, "structure": {"origin_choice": 2, "cell": {"a": 9.164, "c": 16.39}, "sites": [["La", "4e", 0.75, 0.25, 0.113], ["La", "8g", 0.041, 0.1519, 0.3769], ["La", "8g", 0.0562, 0.1465, 0.8986], ["S", "2a", 0.25, 0.25, 0.25], ["S", "4e", 0.75, 0.25, 0.4329], ["S", "8g", 0.0299, 0.6998, 0.2511], ["S", "8g", 0.0485, 0.1509, 0.0754], ["S", "8g", 0.0537, 0.148, 0.5619], ["S", "8g", 0.0822, 0.6098, 0.75]], "relaxed_in": "r²SCAN", "starting_structure": "a calculated one from the Materials Project", "slab": {"atoms": 116, "thickness_A": 32.8, "surface_cell": {"a": 9.16, "b": 9.16, "gamma": 90.0}}}, "ground_state": {"method": "r²SCAN", "program": "dft", "energy_above_hull_meV_per_atom": 0, "magnetic_order": "none"}, "notes_on_the_results": {"notes": ["The remaining notes are on the crystal's structure and ground state.", "At its size, the gap in r²SCAN is typically 20 to 40% too narrow, by our tests, and can be under half the real one."]}, "run_times": {"this_property": ["The learned potential PET-OMat, first guess at the structure, which DFT may not use (58 atoms): 9 s on 4 vCPUs (AMD EPYC).", "The learned potential PET-OMat, screening and relaxations of candidate slabs, 4 runs: from 2.1 min (at most 128 atoms, 1 face) to 12 min (at most 200 atoms, 7 faces) on 16 vCPUs (AMD EPYC), summing to 25 min.", "r²SCAN relaxation in a fixed cell, 8 runs (cell with vacuum): from 56 s (58 atoms, 9 k-points, 4 steps) to 10 min (174 atoms, 6 k-points, 5 steps) on 16 vCPUs (Intel Xeon), summing to 37 min.", "r²SCAN single point, 18 runs: from 7 s (58 atoms, 4 k-points, cell with vacuum) to 15 min (174 atoms, 8 k-points, cell with vacuum) on 16 vCPUs, summing to 62 min.", "r²SCAN single point, 2 runs (174 atoms, 24 k-points, cell with vacuum): 20 to 25 min each on 32 vCPUs (Intel Xeon).", "r²SCAN single point with band energies, 6 runs: from 19 s (58 atoms, 18 k-points, bands at 1 k-point) to 16 min (174 atoms, 8 k-points, bands at 10 k-points, cell with vacuum) on 16 vCPUs (Intel Xeon), summing to 42 min.", "HSE06 single point (58 atoms, 4 k-points): 62 s on 32 vCPUs (Intel Xeon).", "HSE06 single point, 4 runs (cell with vacuum): from 2.9 min (58 atoms, 4 k-points) to 15 min (116 atoms, 2 k-points) on 16 vCPUs (Intel Xeon), summing to 38 min.", "Together these used 79 vCPU-hours.", "These runs were for 6 cuts of its faces together."]}}